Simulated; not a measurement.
{"formula": "Ni5B2", "space_group": "C2/c", "property": "plasma frequency and Fermi velocity", "method": {"name": "r²SCAN", "program": "The DFT code and BoltzTraP2 26.3.1", "known_error": "In our tests on 28 metals, its plasma frequencies missed the measured ones by 13% in the median and were mostly too high, most of all in the magnets Fe and FeSn, at 1.7 and 2.6 times the measured."}, "notes": ["BoltzTraP2 interpolated the bands from 1274 irreducible k-points. The sums over the Fermi surface are at 300 K, without spin–orbit coupling. The plasma frequency is Drude's, unscreened. All electrons are taken to have one mean free path λ, which isn't calculated. Correlations that make electrons heavier are left out."], "values": {"plasma_frequency_eV": 3.38, "rms_fermi_velocity_1e5_m_per_s": 2.94, "resistivity_times_mean_free_path_1e-16_ohm_m2": 13.3, "lowest_plasma_frequency_eV": 3.08, "highest_plasma_frequency_eV": 3.57, "resistivity_times_mean_free_path_along_best_axis_1e-16_ohm_m2": 12.2, "resistivity_times_mean_free_path_along_worst_axis_1e-16_ohm_m2": 15.6}, "structure": {"cell": {"a": 11.206, "b": 4.471, "c": 5.102, "beta": 97.51}, "sites": [["Ni", "4e", 0, 0.0839, 0.25], ["Ni", "8f", 0.0929, 0.3889, 0.9268], ["Ni", "8f", 0.2184, 0.0798, 0.3144], ["B", "8f", 0.1119, 0.2035, 0.5802]], "relaxed_in": "r²SCAN", "starting_structure": "a calculated one, made by putting other elements into a structure from the Materials Project or the Crystallography Open Database and relaxing it with the learned potential PET-OMat"}, "ground_state": {"method": "r²SCAN", "program": "dft", "energy_above_hull_meV_per_atom": 0, "magnetic_order": "none"}, "notes_on_the_results": {"notes": ["The plasma frequency is 3.57 eV at 3° from the normal to the bc plane, 3.47 along b and 3.08 at 3° from c, with a root mean square of 3.38.", "The resistivity times λ is 12.2 × 10⁻¹⁶ Ω m² along b, 12.6 at 7° from the normal to the bc plane and 15.6 at 7° from c, with a harmonic mean of 13.3."]}, "run_times": {"this_property": ["r²SCAN single point with band energies, 6 runs (14 atoms, 384 k-points): from 12 s (bands at 320 k-points) to 19 s (bands at 637 k-points) on 16 vCPUs (AMD EPYC), summing to 96 s.", "BoltzTraP2, band interpolation and Boltzmann transport, 3 runs (14 atoms, 8 bands): from 4 s (199 irreducible k-points) to 8 s (1,274 irreducible k-points) on 4 vCPUs, summing to 16 s.", "Together these used 27 vCPU-minutes."]}}